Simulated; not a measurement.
{"formula": "K3NaAg2Sb2", "space_group": "Pm", "property": "Mössbauer parameters", "of": {"nucleus": "121Sb"}, "method": {"name": "r²SCAN+rVV10", "program": "dft", "known_error": "In our tests its isomer shifts missed 16 measured ones by 0.5 mm/s on average, and its quadrupole couplings missed 83 measured ones of various elements, three of them Sb's, by 10% in the median."}, "notes": ["The parameters are for atoms at rest. Velocities are for the γ ray of 37.13 keV. The coupling is eQVzz, for the ground level's tabulated quadrupole moment Q of −543 mb (Stone, IAEA, INDC(NDS)-0833, 2021). A site's number counts its element's sites in the structure's order.", "The isomer shift is against InSb, from the density at the nucleus by a straight line that is fitted to the measured shifts of 16 sites. In our tests that line put InSb itself at +0.47 mm/s, and not at zero. How well it ranks similar crystals hasn't been tested.", "Spin–orbit coupling is left out, which can move the gradients at and beside Sb. In our tests it moved some heavy elements' by next to nothing, and Bi's in Bi₂Se₃ by over half.", "The remaining notes are on the crystal's structure and ground state.", "The gap in r²SCAN+rVV10 is typically 20 to 30% too narrow, by our tests."], "values": {"sites": {"Sb1": {"isomer_shift_mm_per_s": 1.05, "quadrupole_coupling_mm_per_s": 5.48, "Vzz_1e21_V_per_m2": -12.5, "asymmetry": 0.09, "Vzz_axis": "at 89° to its shortest bond (to Ag)"}, "Sb2": {"isomer_shift_mm_per_s": 1.03, "quadrupole_coupling_mm_per_s": -3.96, "Vzz_1e21_V_per_m2": 9.03, "asymmetry": 0.04, "Vzz_axis": "at 37° to its shortest bond (to Ag)"}}, "mean_isomer_shift_mm_per_s": 1.04}, "structure": {"cell": {"a": 6.313, "b": 6.03, "c": 6.78, "beta": 102.11}, "sites": [["K", "1a", 0, 0, 0], ["K", "1a", 0.3673, 0, 0.6694], ["K", "1b", 0.0905, 0.5, 0.358], ["Na", "1b", 0.7301, 0.5, 0.6848], ["Ag", "2c", 0.5457, 0.248, 0.189], ["Sb", "1a", 0.8155, 0, 0.4635], ["Sb", "1b", 0.2978, 0.5, 0.9027]], "relaxed_in": "r²SCAN+rVV10", "starting_structure": "a calculated one from the Open Quantum Materials Database"}, "ground_state": {"method": "r²SCAN+rVV10", "program": "dft", "energy_above_hull_meV_per_atom": 15, "magnetic_order": "none"}, "notes_on_the_results": {"notes": ["By Löwdin's projections, Sb1's valence shell holds 1.73 s and 4.54 p electrons, of which the p orbital along the axis of Vzz holds 1.63 electrons, and the two across it 1.45 each on average; Sb2's valence shell holds 1.73 s and 4.52 p electrons, of which the p orbital along the axis of Vzz holds 1.43 electrons, and the two across it 1.55 each on average. These counts move charge from anions to cations, so they compare only between sites with like neighbours, and to about 0.03 electron. In our tests an imbalance of under 0.2 electron followed the gradient poorly. In a few test crystals an s electron was worth about −19 mm/s of shift, and a p electron +1."]}, "run_times": {"this_property": ["r²SCAN+rVV10 single point with electric field gradients (8 atoms, 150 k-points): 34 s on 4 vCPUs (Intel Xeon).", "r²SCAN+rVV10 single point (8 atoms, 150 k-points): 47 s on 4 vCPUs (Intel Xeon).", "Together these used 5.4 vCPU-minutes."]}}